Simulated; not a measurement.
{"formula": "HfNiAu", "space_group": "I4mm", "property": "electric field gradients and quadrupole couplings", "method": {"name": "r²SCAN", "program": "our DFT code", "known_error": "These runs use's own PAW data, which differ from the ground state's."}, "notes": ["The gradients are for atoms at rest. Vzz is the tensor's principal value of largest size. A coupling is the size of eQVzz/h, for the isotope's tabulated quadrupole moment Q (Stone, IAEA, INDC(NDS)-0833, 2021).", "Spin–orbit coupling is left out, which can move the gradients at and beside Hf and Au. In our tests it moved some heavy elements' by next to nothing, and Bi's in Bi₂Se₃ by over half."], "caution": "Some of these results are doubtful; see the notes after them.", "values": {"sites": {"Hf": {"Vzz_1e21_V_per_m2": 2.33, "asymmetry": 0.0, "isotope": "177Hf", "quadrupole_coupling_size_MHz": 190, "highest_NQR_line_MHz": 40.7}, "Ni": {"Vzz_1e21_V_per_m2": -3.39, "asymmetry": 0.0, "isotope": "61Ni", "quadrupole_coupling_size_MHz": 13.3, "highest_NQR_line_MHz": 6.64}, "Au": {"Vzz_1e21_V_per_m2": -18.9, "asymmetry": 0.0, "Vzz_axis": "along c (along its bonds to Hf and Ni)", "isotope": "197Au", "quadrupole_coupling_size_MHz": 250, "highest_NQR_line_MHz": 125}}}, "structure": {"cell": {"a": 3.367, "c": 8.545}, "sites": [["Hf", "2a", 0, 0, 0], ["Ni", "2a", 0, 0, 0.3507], ["Au", "2a", 0, 0, 0.6782]], "relaxed_in": "r²SCAN", "starting_structure": "a calculated one, made by putting other elements into a structure from the Materials Project or the Crystallography Open Database and relaxing it with the learned potential PET-OMat"}, "ground_state": {"method": "r²SCAN", "program": "our DFT code", "energy_above_hull_meV_per_atom": 16, "magnetic_order": "none"}, "notes_on_the_results": {"notes": ["By Löwdin's projections in our DFT code, Au's d orbitals hold 9.51 electrons, and dxy + dx²−y² − (dxz + dyz)/2 − dz² is +0.06, with z along the axis of Vzz. These counts move charge from anions to cations, so they compare only between sites with like neighbours, and to about 0.03 electron. A positive imbalance makes Vzz more positive, but uneven p orbitals, which aren't counted, often outweigh it.", "The gradient at Au is less sure than the known error says. Those of linear gold(I) were 11 to 38% too small, and those of square-planar gold(III) up to 1.9 mm/s off, most of all where the measured one is near zero.", "The gradient at Ni is less sure than the known error says. In our repeats of gradients over 0.3 × 10²¹ V/m² that passed our other checks, our DFT code's and VASP's sizes differed by over a quarter at 17 of 48 sites of Ni, against 4% of the sites of most other elements.", "At Hf and Ni, a coarser mesh of k-points may change the gradient by up to a quarter, or by 0.04 × 10²¹ V/m² where it is small."]}, "run_times": {"this_property": ["Our DFT code, r²SCAN single point with electric field gradients (3 atoms, 21,952 k-points): 2.9 min on 4 vCPUs (Intel Xeon).", "Our DFT code, r²SCAN single point with electric field gradients on a coarser k-mesh as a check (3 atoms, 9,000 k-points): 74 s on 4 vCPUs (Intel Xeon).", "Our DFT code, r²SCAN single point (3 atoms, 4,608 k-points): 32 s on 4 vCPUs (AMD EPYC).", "Together these used 19 vCPU-minutes."]}}